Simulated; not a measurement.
{"formula": "VCr3", "space_group": "Fm-3m", "property": "magnetic ordering temperature, exchange couplings and magnons", "method": {"name": "r²SCAN linear response, with a classical Monte Carlo", "program": "The DFT code and UppASD 6.0.2"}, "notes": ["The spins are turned slightly, with all the electrons free to relax, and the energy is mapped on E = −Σ J e·e over pairs of unit vectors, so a positive J favours parallel spins.", "The Curie–Weiss temperature is much rougher than an ordering temperature, and can have the wrong sign where couplings compete.", "A coupling's neighbours are the number of such pairs that an atom of its first site has, on average.", "An element's sites are numbered as they come in the structure.", "The remaining notes are on the crystal's structure and ground state.", "r²SCAN can give a metal moments that are too large, or that the real one lacks, and can choose the wrong order."], "caution": "Some of these results are doubtful; see the notes after them.", "structure": {"cell": {"a": 5.898}, "sites": [["V", "4a", 0, 0, 0], ["Cr", "4b", 0.5, 0.5, 0.5], ["Cr", "8c", 0.25, 0.25, 0.25]], "relaxed_in": "r²SCAN", "starting_structure": "a calculated one from the Alexandria database"}, "values": {"curie_temperature_K": 2470, "mean_field_temperature_K": 3500, "curie_weiss_temperature_K": -6420, "model_keeps_the_order": true, "magnon_bandwidth_meV": 840, "spin_wave_stiffness_meV_Å2": 11800, "exchange_stiffness_pJ_per_m": 45, "mean_spins_with_what_they_induce_μB": {"V": 1.67, "Cr1": 2.44, "Cr2": 2.3}, "chief_couplings": [{"pair": "V–Cr2", "distance_Å": 2.55, "neighbours": 8, "spins": "opposed", "J_meV": -114.0}, {"pair": "Cr1–Cr2", "distance_Å": 2.55, "neighbours": 8, "spins": "opposed", "J_meV": -171.3}, {"pair": "Cr1–Cr2", "distance_Å": 4.89, "neighbours": 24, "spins": "opposed", "J_meV": -6.2}, {"pair": "V–Cr1", "distance_Å": 2.95, "neighbours": 6, "spins": "parallel", "J_meV": -42.1}, {"pair": "Cr2–Cr2", "distance_Å": 2.95, "neighbours": 6, "spins": "parallel", "J_meV": -21.2}, {"pair": "Cr2–Cr2", "distance_Å": 4.17, "neighbours": 12, "spins": "parallel", "J_meV": -14.3}, {"pair": "Cr2–Cr2", "distance_Å": 5.11, "neighbours": 4, "spins": "parallel", "J_meV": -9.4}, {"pair": "Cr2–Cr2", "distance_Å": 5.11, "neighbours": 4, "spins": "parallel", "J_meV": -0.1}, {"pair": "V–V", "distance_Å": 4.17, "neighbours": 12, "spins": "parallel", "J_meV": -5.2}, {"pair": "Cr1–Cr1", "distance_Å": 4.17, "neighbours": 12, "spins": "parallel", "J_meV": -13.5}]}, "ground_state": {"method": "r²SCAN", "program": "dft", "energy_above_hull_meV_per_atom": null, "magnetic_order": "ferrimagnetic"}, "notes_on_the_results": {"notes": ["Its ordering temperature is far above any that has been measured, so it is probably much too high.", "In this calculation it is a metal.", "All of one atom's couplings add up to: V +636, Cr1 +984, Cr2 +956 meV. In such a sum each counts as positive where it favours this order. The model fades them out between 12 and 24 Å, and each sum is of the faded ones, though the chief couplings are given whole. In the model, parallel spins lie 1270 meV per spin above this order, with the structure held.", "In the model this order is stable against every small turn, so no spiral, canting or other order lies lower.", "Couplings that oppose this order cancel 35% of those that favour it. The Monte Carlo's figure is sensitive to errors in that share. In a ferrimagnet the Curie–Weiss temperature describes only the susceptibility far above the transition, and says little about the transition itself.", "The magnons are from linear spin-wave theory without anisotropy. The higher magnons would be broadened by the electrons' spin flips.", "The response is on a k-mesh of 1,728 points, with a smearing of 0.1 eV.", "A metal's distant couplings converge slowly. In our test on 142 metals of up to 16 atoms, by the force theorem, a k-mesh 1.5 times as fine, with the couplings faded out by 36 Å, changed the mean-field temperature by a median 1%. It changed those stiffnesses and magnon speeds that we would give as values by a median 3%, and one in ten by over 14%, and it reversed the order's stability against small turns in 9 of the metals.", "The remaining notes are on the crystal's structure and ground state.", "The energy above the hull isn't given, since it didn't pass our checks."]}, "run_times": {"this_property": ["r²SCAN single point (4 atoms, 7×7×7 k-mesh, spin-polarised, light settings): 5 s on 4 vCPUs (Intel Xeon).", "r²SCAN single point with exchange couplings (4 atoms, 12×12×12 k-mesh, spin-polarised): 6.7 min on 4 vCPUs (Intel Xeon).", "UppASD, classical Heisenberg Monte Carlo temperature scan with the model's ground state and spin waves (4 spins and 9,144 couplings per cell, supercells of some thousands of spins): 14 min on 4 vCPUs (AMD EPYC).", "Together these used 83 vCPU-minutes."]}}